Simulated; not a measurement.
{"formula": "CoMn5O12", "space_group": "C2/m", "property": "lattice thermal conductivity", "of": {"temperature_K": 600}, "method": {"name": "the phonons' Boltzmann equation with three-phonon, four-phonon and isotope scattering but none by spins, and wave-like tunnelling between branches, on forces from r²SCAN+U+rVV10", "program": "The DFT code, phono3py 4.13 and FourPhonon 1.3, with our own scripts for the force constants", "known_error": "In our test of r²SCAN+rVV10 near 300 K on 14 crystals of layers or chains, and none of molecules, it was typically a factor of 1.4 from the measured value, and mostly too high. None of those was a metal or a magnet, or held hydrogen."}, "notes": ["The conductivity is a mean over directions, for the perfect lattice as it is at 0 K, whether or not that survives to this temperature.", "The force constants were fitted to the forces in 78 randomly displaced supercells, with Born charges found by perturbation theory with PBEsol+U, on the crystal as relaxed in that, with a U of 3.32 eV on Co and 3.9 eV on Mn.", "Across weak bonds the value is the least sure: in three layered crystals, other random supercells moved it by 11 to 24%, and the ratio of the best direction to the worst by up to 37%.", "The forces are those of the ferromagnetic state that was calculated, at 0 K. Heat that the spins carry is left out, and so is their scattering of phonons. That scattering would lower the lattice's part, above all where the spins are disordered. In our test at 300 K, MnF₂, MnO and MnTe, and NiO and Fe₂O₃ with a U, came out at 0.7 to 1.4 times their measured conductivities, but Cr₂O₃ at 3.4 times.", "The strongest bonds set the cubic forces' share, which says little of a loosely held atom.", "The carriers' medians are weighted by the heat that each mode carries, and that of the free path needn't be the product of the other two. These medians follow whichever modes still carry the heat, so more scattering can raise them.", "The carriers' speed along a direction is only its part that way, and the figures that name no direction are of the mean.", "Branches are counted from the lowest at each wavevector.", "The phonons' mesh has 350 wavevectors, and a listed mode's share of the heat is that of all its equivalent wavevectors together. The modes nearest Γ also stand for the longer waves that the mesh misses, so their shares, and those of the lowest frequencies, depend on the mesh.", "Tunnelling between branches is in the conductivity, and is left out of the shares of the heat and of the medians.", "This cell is nearly made up of copies of a smaller one, whose branches it folds together, so tunnelling's share isn't settled. In our test, on structures that a learned potential relaxed and with its forces, practically pure MgO, Si and AlN in cells of 16 to 64 atoms got 11 to 25% less conductivity than in their own cells, and up to 22% of it counted as tunnelling, against under 1%.", "The crystal is taken as perfectly ordered, and any mixing of its elements on one kind of site, as in a solid solution, would usually lower the conductivity, and greatly if their masses differ widely.", "An element's sites are numbered in the order in which the structure lists them.", "The heat capacity and the diffusivity too are the vibrations' alone.", "Wavevectors q are in the reciprocal axes of the conventional cell.", "The remaining notes are on the crystal's structure and ground state.", "In our tests on oxides, the gap in r²SCAN with a U missed measured ones by 0.5 eV on average, and was about as often too wide as too narrow.", "r²SCAN+U+rVV10 can choose the wrong magnetic order, or give one to a crystal that really has none."], "structure": {"cell": {"a": 4.944, "b": 8.564, "c": 8.955, "beta": 79.4}, "sites": [["Co", "2a", 0, 0, 0], ["Mn", "2d", 0, 0.5, 0.5], ["Mn", "4g", 0, 0.3333, 0], ["Mn", "4h", 0, 0.1667, 0.5], ["O", "4i", 0.2028, 0, 0.3922], ["O", "4i", 0.3663, 0, 0.8933], ["O", "8j", 0.1298, 0.1654, 0.1067], ["O", "8j", 0.2025, 0.3332, 0.3921]], "relaxed_in": "r²SCAN+U+rVV10 (U = 2.3 eV on Co and 1.7 eV on Mn)", "starting_structure": "a calculated one from the Alexandria database"}, "values": {"conductivity_W_per_m_K": 41, "conductivity_by_axis_W_per_m_K": {"a": 64, "b": 58, "c": 4.0}, "principal_conductivities_W_per_m_K": [1.9, 58, 64], "isotopically_pure_conductivity_W_per_m_K": 41, "conductivity_in_100_nm_grains_W_per_m_K": 30, "conductivity_by_axis_within_one_100_nm_grain_W_per_m_K": {"a": 45, "b": 42, "c": 2.8}, "frequency_below_which_heat_is_carried_in_100_nm_grains_cm-1": {"50%": 175, "90%": 347}, "percent_of_heat_by_the_lowest_three_branches_in_100_nm_grains": 24, "lattice_thermal_diffusivity_mm2_per_s": 11, "isochoric_heat_capacity_MJ_per_m3_K": 3.6, "heat_carriers": {"median_free_path_nm": 31, "median_speed_km_per_s": 5.2, "median_lifetime_ps": 5.7, "percent_of_heat_capacity_that_carries_half_the_heat": 5.1}, "heat_carriers_along_the_best_direction": {"median_speed_km_per_s": 4.4, "median_lifetime_ps": 5.2, "percent_of_heat_capacity_that_carries_half_the_heat": 3.3}, "heat_carriers_along_the_worst_direction": {"median_speed_km_per_s": 1.8, "median_lifetime_ps": 14, "percent_of_heat_capacity_that_carries_half_the_heat": 0.2}, "frequency_below_which_heat_is_carried_cm-1": {"50%": 162, "90%": 327}, "percent_of_heat_by_frequency_cm-1": {"0 to 50": 5, "50 to 100": 22, "100 to 150": 20, "150 to 200": 18, "200 to 250": 11, "250 to 300": 10, "300 to 350": 7, "350 to 400": 4, "over 400": 4}, "percent_of_heat_by_branch": {"1": 8, "2": 10, "3": 9, "4": 10, "5": 14, "6": 12, "7 to 54": 37}, "modes_that_carry_the_most_heat": [{"branch": 2, "at": "q = (0, 1/5, 1/5)", "equivalent_wavevectors": 4, "frequency_cm-1": 45, "speed_km_per_s": 5.5, "lifetime_ps": 32, "percent_of_heat": 1.1}, {"branch": 5, "at": "q = (1/7, 0, 0)", "equivalent_wavevectors": 2, "frequency_cm-1": 85, "speed_km_per_s": 8.5, "lifetime_ps": 16, "percent_of_heat": 1.0}, {"branch": 5, "at": "q = (1/7, 1/5, 0)", "equivalent_wavevectors": 4, "frequency_cm-1": 108, "speed_km_per_s": 8.3, "lifetime_ps": 11, "percent_of_heat": 0.9}, {"branch": 4, "at": "q = (0, 1/5, 1/5)", "equivalent_wavevectors": 4, "frequency_cm-1": 70, "speed_km_per_s": 6.9, "lifetime_ps": 17, "percent_of_heat": 0.9}, {"branch": 4, "at": "q = (0, 1/5, 0)", "equivalent_wavevectors": 2, "frequency_cm-1": 69, "speed_km_per_s": 8.7, "lifetime_ps": 19, "percent_of_heat": 0.9}, {"branch": 5, "at": "q = (0, 1/5, 2/5)", "equivalent_wavevectors": 4, "frequency_cm-1": 73, "speed_km_per_s": 7.6, "lifetime_ps": 16, "percent_of_heat": 0.9}, {"branch": 5, "at": "q = (1/7, 1/5, 1/5)", "equivalent_wavevectors": 4, "frequency_cm-1": 108, "speed_km_per_s": 8.2, "lifetime_ps": 10, "percent_of_heat": 0.8}, {"branch": 2, "at": "q = (1/7, 0, 0)", "equivalent_wavevectors": 2, "frequency_cm-1": 55, "speed_km_per_s": 5.6, "lifetime_ps": 30, "percent_of_heat": 0.8}], "heat_capacity_weighted_anharmonic_linewidth_percent_of_frequency": 0.83, "cubic_forces_at_classical_thermal_displacements_percent_of_harmonic": 18, "four_phonon_percent_of_heat_carrying_phonons_scattering": 7, "tunnelling_percent_of_conductivity": null}, "ground_state": {"method": "r²SCAN+U+rVV10", "program": "dft", "energy_above_hull_meV_per_atom": 97, "magnetic_order": "ferromagnetic"}, "notes_on_the_results": {"notes": ["The direction of the lowest principal value lies along the normal to a and b.", "The conductivity would be 10% higher without four-phonon scattering, and 14% lower in the relaxation-time approximation.", "Our own correction for the longest sound waves, which phono3py's mesh samples poorly, gives 5% of the conductivity.", "The grains' walls are taken to scatter every phonon. The conductivity in grains includes 1.8 W/(m K) of tunnelling, which was calculated again with the walls' scattering added to the modes' widths. The values by axis within one grain include tunnelling.", "Tunnelling isn't calculated again for the mean values without four-phonon scattering and with one isotope of each element, but is held at 1.8 W/(m K).", "By the fitted force constants, the lowest optical mode at Γ is 38 cm⁻¹, moving the atoms mostly along a, with 53% of its kinetic energy on Mn (21% on Mn3 and 21% on Mn2), 35% on O (12% on O4 and 12% on O3) and 11% on Co; and the lowest mode of the waves that double the cell, at q = (0, 0, 1/2), is 25 cm⁻¹, moving the atoms mostly along a, with 64% of its kinetic energy on Mn (42% on Mn3 and 21% on Mn1) and 36% on O (24% on O4 and 12% on O1). Under 40 cm⁻¹ the fit can be off by tens of cm⁻¹, and can hide a weak instability. A mode can be low because its atoms are heavy, so these shares needn't show which atom is held most loosely.", "A separate calculation of its harmonic spectrum, by frozen waves, found no imaginary mode at its own wavevectors."]}, "run_times": {"this_property": ["Drawing of randomly displaced supercells: 3 s on 4 vCPUs (AMD EPYC).", "r²SCAN+U+rVV10 single point, 82 runs (spin-polarised): from 21 s (54 atoms, 2×2×2 k-mesh) to 3.9 min (90 atoms, 2×2×2 k-mesh) on 16 vCPUs, summing to 74 min.", "PBEsol+U single point, 4 runs (18 atoms, spin-polarised): from 9 s (30 k-points, light settings) to 18 s (60 k-points) on 4 vCPUs (Intel Xeon), summing to 50 s.", "PBEsol+U search for the lowest filling of the orbitals, 2 runs (18 atoms, spin-polarised, light settings): 10 s (12 k-points) and 56 s (18 k-points) on 4 vCPUs (Intel Xeon).", "PBEsol+U relaxation, 3 runs (18 atoms, spin-polarised): from 8 s (50 k-points, 2 steps) to 23 s (60 k-points, 11 steps) on 16 vCPUs (AMD EPYC), summing to 51 s.", "PBEsol+U single point with band energies, 3 runs (18 atoms, 245 k-points, spin-polarised): from 15 s (bands at 45 k-points) to 23 s (bands at 121 k-points) on 16 vCPUs (AMD EPYC), summing to 56 s.", "PBEsol+U DFPT permittivity and Born charges with their ground state (18 atoms, 75 k-points, further k-points of its own for the field's response, spin-polarised): 6.2 min on 16 vCPUs (Intel Xeon).", "phono3py and FourPhonon, phonon Boltzmann transport with three-phonon scattering and randomly sampled four-phonon processes, after a fit of force constants to given forces (18 atoms, 350 three-phonon q-points): 5.8 min on 16 vCPUs (AMD EPYC).", "Together these used 24 vCPU-hours."]}}